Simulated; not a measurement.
{"formula": "Mg4Ag2Ga", "space_group": "R-3m", "property": "electric field gradients and quadrupole couplings", "method": {"name": "r²SCAN", "program": "dft", "known_error": "In our tests on 74 crystals, 83 quadrupole couplings of various elements lay typically 10% from the measured ones, and within 25% four times in five, though small ones can be far off."}, "notes": ["The gradients are for atoms at rest. Vzz is the tensor's principal value of largest size. A coupling is the size of eQVzz/h, for the isotope's tabulated quadrupole moment Q (Stone, IAEA, INDC(NDS)-0833, 2021). A site's number counts its element's sites in the structure's order."], "caution": "Some of these results are doubtful; see the notes after them.", "values": {"sites": {"Mg1": {"Vzz_1e21_V_per_m2": -0.7, "asymmetry": 0.0, "isotope": "25Mg", "quadrupole_coupling_size_MHz": 3.37, "highest_NQR_line_MHz": 1.01}, "Mg2": {"Vzz_1e21_V_per_m2": 0.69, "asymmetry": 0.0, "isotope": "25Mg", "quadrupole_coupling_size_MHz": 3.32, "highest_NQR_line_MHz": 0.997}, "Ag": {"Vzz_1e21_V_per_m2": null}, "Ga": {"Vzz_1e21_V_per_m2": 1.95, "asymmetry": 0.0, "Vzz_axis": "along c (towards a neighbouring Mg)", "isotope": "69Ga", "quadrupole_coupling_size_MHz": 8.07, "highest_NQR_line_MHz": 4.03}}}, "structure": {"cell": {"a": 4.625, "c": 22.706}, "sites": [["Mg", "6c", 0, 0, 0.1288], ["Mg", "6c", 0, 0, 0.3799], ["Ag", "6c", 0, 0, 0.2512], ["Ga", "3a", 0, 0, 0]], "relaxed_in": "r²SCAN", "starting_structure": "a calculated one from the Alexandria database"}, "ground_state": {"method": "r²SCAN", "program": "dft", "energy_above_hull_meV_per_atom": 81, "magnetic_order": "none"}, "notes_on_the_results": {"notes": ["In 10²¹ V/m², Vzz comes out as −0.49 (asymmetry 0.00) at Ag. That isn't given as a value, since it changes much with the k-points.", "At Ga, a coarser mesh of k-points changes the gradient by 18%.", "By Löwdin's projections, Ga's p orbital along the axis of Vzz holds 1.17 electrons, and the two across it 1.23 each on average. These counts move charge from anions to cations, so they compare only between sites with like neighbours, and to about 0.03 electron. In our tests an imbalance of under 0.2 electron followed the gradient poorly.", "At Mg1 and Mg2, a coarser mesh of k-points may change the gradient by up to a quarter, or by 0.04 × 10²¹ V/m² where it is small."]}, "run_times": {"this_property": ["r²SCAN single point with electric field gradients (7 atoms, 2,916 k-points): 6 s on 16 vCPUs (AMD EPYC).", "r²SCAN single point with electric field gradients (7 atoms, 1,372 k-points): 40 s on 4 vCPUs (Intel Xeon).", "r²SCAN single point (7 atoms, 784 k-points): 34 s on 4 vCPUs (Intel Xeon).", "Together these used 6.5 vCPU-minutes."]}}